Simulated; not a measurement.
{"formula": "KGe2SbBr8", "space_group": "P-1", "property": "orbital make-up of the electronic states", "method": {"name": "r²SCAN+rVV10, with Löwdin's projections of the states", "program": "our DFT code", "known_error": "In our tests on 61 crystals, our DFT code and VASP agreed within 0.05 eV on a centre and 1 point on a share nine times in ten, but another choice of orbitals often changes a share by 10 to 60% of itself, and typically moves a centre by 0.1 eV, or by 0.3 for an early metal's d and 0.7 for a metal's p."}, "notes": ["Our DFT code projects the states on free atoms' orbitals, made orthogonal by Löwdin's method, and our own script averages over energy, so counts and shares are approximate.", "A shell's centre is the mean energy of the middle 80% of its filled states, over all its element's atoms, and its marks are the means around their 10% and 90% points. Its count includes its share of the bonds, so a formally empty shell has one too.", "Energies are from the valence-band top, and states are counted down to −17 eV. A shell may have gaps between its marks, so its centre is a mean and needn't be a level. Weight in a distant band can pull a mark far out, and the centre too.", "The shares of the highest filled and the lowest empty state are means over any states that are degenerate with them. Those within 0.3 eV can differ, since a flatter band nearby can outweigh that state.", "The rest of the states lies in shells that aren't named, such as most elements' outer s, or in no orbital, as between the atoms. Most metals' empty p shells aren't projected on, so their neighbours' counts and shares take in part of that weight.", "These states are calculated without spin–orbit coupling, which would split Br 4p and Sb 5p.", "The remaining notes are on the crystal's structure and ground state.", "The gap of a halide in r²SCAN+rVV10 is typically 25 to 35% too narrow, by our tests."], "values": {"filled_shells": {"K 3p": {"electrons_per_atom": 6.0, "centre_eV": -12.86, "lower_mark_eV": -12.9, "upper_mark_eV": -12.8}, "Ge 4s": {"electrons_per_atom": 1.9, "centre_eV": -6.47, "lower_mark_eV": -10.1, "upper_mark_eV": -0.9}, "Ge 4p": {"electrons_per_atom": 1.7, "centre_eV": null, "lower_mark_eV": null, "upper_mark_eV": -1.7}, "Sb 5s": {"electrons_per_atom": 2.0, "centre_eV": -8.25, "lower_mark_eV": -11.8, "upper_mark_eV": -1.0}, "Sb 5p": {"electrons_per_atom": 2.1, "centre_eV": null, "lower_mark_eV": null, "upper_mark_eV": -2.8}, "Br 4p": {"electrons_per_atom": 5.4, "centre_eV": -2.42, "lower_mark_eV": -4.5, "upper_mark_eV": -1.2}}, "shares_within_0.3_eV_of_the_valence_band_top_percent": {"Br 4p": 68, "Ge 4s": 14, "Sb 5s": 12, "Ge 4p": 4, "Sb 5p": 1, "the rest": 1}, "shares_within_0.3_eV_of_the_conduction_band_bottom_percent": {"Sb 5p": 39, "Ge 4p": 33, "Br 4p": 17, "Ge 4s": 1, "the rest": 11}, "shares_of_the_highest_filled_state_percent": {"Br 4p": 68, "Ge 4s": 15, "Sb 5s": 12, "Ge 4p": 4, "the rest": 1}, "shares_of_the_lowest_empty_state_percent": {"Ge 4p": 38, "Sb 5p": 38, "Br 4p": 12, "the rest": 12}}, "structure": {"cell": {"a": 6.489, "b": 7.012, "c": 8.865, "alpha": 85.81, "beta": 87.72, "gamma": 88}, "sites": [["K", "1a", 0, 0, 0], ["Ge", "2i", 0.4716, 0.4734, 0.2514], ["Sb", "1b", 0, 0, 0.5], ["Br", "2i", 0.2497, 0.8315, 0.2804], ["Br", "2i", 0.2401, 0.3352, 0.4768], ["Br", "2i", 0.2686, 0.8519, 0.7236], ["Br", "2i", 0.2606, 0.3721, 0.048]], "relaxed_in": "r²SCAN+rVV10", "starting_structure": "a calculated one from the Alexandria database"}, "ground_state": {"method": "r²SCAN+rVV10", "program": "our DFT code", "energy_above_hull_meV_per_atom": 58, "magnetic_order": "none"}, "notes_on_the_results": {"notes": ["Part of Ge 4p lies far down, among the s bands, which pull its lower mark down to −14.3 eV, and can pull its centre too, which comes out at −4.47 eV, so neither is given as a value.", "Part of Sb 5p lies far down, among the s bands, which pull its lower mark down to −13.1 eV, and can pull its centre too, which comes out at −4.91 eV, so neither is given as a value.", "The highest energy at which K 3p holds most of the states is −12.78 eV, and the next band begins 3.20 eV above that."]}, "run_times": {"this_property": ["Our DFT code, r²SCAN+rVV10 single point with density of states (12 atoms, 48 k-points, 504-point k-mesh for the density of states): 25 s on 16 vCPUs (AMD EPYC)."]}}